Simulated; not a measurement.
{"formula": "Sr5Ag2Zn", "space_group": "I4/mcm", "property": "surface energy and work function", "of": {"face": "(1 1 0)", "terminations": ["2 Sr, with Sr2Zn2 at 0.95 Å beneath it as cut", "Ag, with Sr4Ag2 at 1.43 Å beneath it as cut"]}, "method": {"name": "r²SCAN on a slab", "program": "dft", "known_error": "In our r²SCAN tests on four faces of Fe and Ni, work functions were 0.25 to 1.0 eV too low, and Fe's mean surface energy matched measurement; other magnets' are untested."}, "notes": ["The slab was started in the crystal's magnetic order, and no other was tried at the face.", "The surface stress is rough: in our test on one face of a metal, it went from 0.8 to 1.9 N/m with the mesh and the thickness.", "The cut breaks 10.4 Sr–Ag (3.39 to 3.41 Å), 6.3 Sr–Sr (3.90 to 4.10 Å) and 4.2 Sr–Zn (3.58 Å) bonds per nm², for the two new faces together.", "The slab's two sides differ, so its energy and stress are their means, and any pair of numbers is in the order of the terminations.", "The slab is bare and stoichiometric. A learned potential (PET-OMat) chose its cut and starting positions, from which r²SCAN relaxed it, with its middle held. A reconstruction may have been missed, and no other thickness was tried."], "caution": "The crystal's structure or ground state is in some doubt; see the notes after the results.", "structure": {"cell": {"a": 8.498, "c": 15.936}, "sites": [["Sr", "4c", 0, 0, 0], ["Sr", "16l", 0.1706, 0.6706, 0.1437], ["Ag", "8h", 0.3807, 0.8807, 0], ["Zn", "4a", 0, 0, 0.25]], "relaxed_in": "r²SCAN", "starting_structure": "a calculated one from the Alexandria database", "slab": {"atoms": 32, "thickness_A": 12.0, "surface_cell": {"a": 9.98, "b": 9.98, "gamma": 106.0}}}, "values": {"mean_surface_energy_J_per_m2": 0.57, "work_function_eV": [2.74, 3.03], "mean_tensile_surface_stress_averaged_over_directions_N_per_m": 0.1, "outer_atoms_move_out_from_slab_middle_A": [{"Sr": -0.12}, {"Ag": -0.13}]}, "ground_state": {"method": "r²SCAN", "program": "dft", "energy_above_hull_meV_per_atom": 3, "magnetic_order": "ferrimagnetic", "kind_of_order_is_decided_in_this_method": false}, "notes_on_the_results": {"notes": ["Another cut of this face gives 0.57 J/m², as the mean of its two sides.", "Another cut of this face gives 0.57 J/m².", "The remaining notes are on the crystal's structure and ground state.", "The magnetic order is undecided, since a rougher run with opposed spins, which are slight within the atomic spheres, ended near or below parallel spins and wasn't followed up. DFT often gives a metal weak moments that the real one lacks, so this one's may not be real."]}, "run_times": {"this_property": ["The learned potential PET-OMat, first guess at the structure, which DFT may not use (16 atoms): 6 s on 4 vCPUs (Intel Xeon).", "The learned potential PET-OMat, screening and relaxations of candidate slabs, 3 runs (at most 96 atoms): from 61 s (1 face) to 5.1 min (13 faces) on 16 vCPUs, summing to 7.2 min.", "r²SCAN relaxation in a fixed cell, 7 runs (spin-polarised, cell with vacuum): from 1.7 min (32 atoms, 25 k-points, 6 steps) to 24 min (64 atoms, 12 k-points, 9 steps) on 16 vCPUs, summing to 54 min.", "r²SCAN single point, 9 runs (spin-polarised): from 2.1 min (16 atoms, 396 k-points) to 26 min (64 atoms, 24 k-points, cell with vacuum) on 16 vCPUs, summing to 72 min.", "Together these used 35 vCPU-hours.", "These runs were for 6 cuts of its faces together."]}}